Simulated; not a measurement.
{"formula": "VO(SO4)·6H2O", "space_group": "P-1", "property": "refractive index and optical absorption", "method": {"name": "r²SCAN+U+rVV10 by independent particles, moved to HSE06's gap, without excitons, local fields, phonons or spin–orbit coupling", "program": "dft", "known_error": "We have no test on magnets, and in our tests on 54 other crystals with direct gaps over 1.2 eV, it missed the refractive index measured below the gap by 3% on average."}, "notes": ["In a magnet one shift for all transitions is crude, and those within an ion's own shell, which colour many such crystals, are missing.", "The onsets share the error of HSE06's gap. In our tests on seven magnetic oxides of Ti or V, HSE06's gap was 0.9 to 2.2 eV wider than the measured one.", "Coordinates of k are in the reciprocal axes of the conventional cell.", "The remaining notes are on the crystal's structure and ground state.", "r²SCAN+U+rVV10 can choose the wrong magnetic order, or give one to a crystal that really has none.", "A U can give moments to a compound with one d electron that really has none, as it does the metal SrVO₃, and VO₂, whose ions really pair."], "caution": "The crystal's structure or ground state is in some doubt; see the notes after the results.", "values": {"refractive_index_at_long_wavelengths": 1.56, "electronic_permittivity": 2.45, "refractive_index_at_589_nm": 1.58, "refractive_index_at_589_nm_by_polarisation": {"at 40° from b": 1.52, "at 28° from a": 1.54, "at 37° from c": 1.67}, "birefringence_at_long_wavelengths": 0.141, "birefringence_at_589_nm": 0.151, "abbe_number": 60, "onset_of_direct_absorption_at_1_per_μm_eV": 5.9, "onset_above_band_gap_eV": 1.4, "onset_of_direct_absorption_at_10_per_μm_eV": 6.69, "direct_absorption_at_589_nm_per_μm": 0, "efficiency_of_an_ideal_solar_cell_0.5_μm_thick_by_direct_absorption_percent": 0.0}, "measured": ["Measured on VOSO4(H2O)6 (stanleyite): refractive index 1.519 (orthorhombic)."], "structure": {"cell": {"a": 6.136, "b": 7.345, "c": 9.879, "alpha": 93.13, "beta": 102.72, "gamma": 94.18}, "sites": [["V", "2i", 0.0795, 0.2705, 0.2919], ["H", "2i", -0.0098, 0.9535, 0.1476], ["H", "2i", 0.121, 0.4269, 0.6809], ["H", "2i", 0.1413, 0.6311, 0.3854], ["H", "2i", 0.1773, 0.3132, 0.0341], ["H", "2i", 0.1932, 0.5144, 0.0979], ["H", "2i", 0.2601, -0.0027, 0.1868], ["H", "2i", 0.2155, 0.9117, 0.4772], ["H", "2i", 0.2903, 0.7418, 0.9064], ["H", "2i", 0.336, 0.8682, 0.7859], ["H", "2i", 0.3961, 0.8771, 0.3888], ["H", "2i", 0.4913, 0.4379, 0.3169], ["H", "2i", 0.5171, 0.2775, 0.4254], ["S", "2i", 0.4339, 0.2292, 0.8251], ["O", "2i", 0.0302, 0.5277, 0.3443], ["O", "2i", 0.0624, 0.1613, 0.4252], ["O", "2i", 0.1148, 0.0506, 0.1666], ["O", "2i", 0.1308, 0.3896, 0.1052], ["O", "2i", 0.2492, 0.7573, 0.8049], ["O", "2i", 0.2499, 0.1881, 0.8955], ["O", "2i", 0.312, 0.8219, 0.4523], ["O", "2i", 0.3557, 0.7075, 0.073], ["O", "2i", 0.3768, 0.3679, 0.7234], ["O", "2i", 0.4124, 0.3389, 0.3552], ["O", "2i", 0.4733, 0.0566, 0.748]], "relaxed_in": "r²SCAN+U+rVV10 (U = 1 eV on V)", "starting_structure": "a measured one from the Crystallography Open Database"}, "ground_state": {"method": "r²SCAN+U+rVV10", "program": "dft", "energy_above_hull_meV_per_atom": 1, "magnetic_order": "ferromagnetic", "kind_of_order_is_decided_in_this_method": false}, "notes_on_the_results": {"notes": ["Every transition is moved up by 1.74 eV, which makes the least direct gap 4.50 eV, as in HSE06. That is also its band gap, to within 0.02 eV.", "The transition across r²SCAN+U+rVV10's least direct gap, at the zone-boundary point k = (0.5, 0, −0.5), is forbidden or nearly so: its Kane energy 2|p|²/m is under 0.01 eV. No transition at that point up to 3.0 eV higher has a mean Kane energy of 1 eV.", "Direct absorption that is under 1 per μm, but can still matter in a thick piece, begins at the least direct gap of 4.50 eV.", "Some polarisation reaches 1 per μm at 5.87 eV, and at 6.06 eV all of them do, a spread of 0.19 eV. The first polarisation lies at 18° from c and the last at 40° from b, 88° apart.", "Up to 12 eV, the mean ε₂, smoothed by 0.1 eV, has 5 peaks, of which the lowest in energy and the most prominent are 1.2 at 6.8 eV, 1.3 at 7.6 eV, 1.6 at 10.0 eV and 3.4 at 11.7 eV.", "The remaining notes are on the crystal's structure and ground state.", "Its volume ends 5% smaller than in the measured structure from which it began. The calculation leaves out thermal and zero-point expansion.", "The magnetic order is undecided, since the lowest states are too close to rank with confidence.", "The gap depends on the order: in r²SCAN+U+rVV10 and on the same k-points, another state, with opposed spins and no net moment, has a gap that is 0.06 eV wider."]}, "run_times": {"this_property": ["HSE06 single point with band energies (50 atoms, 18 k-points, bands at 6 k-points, spin-polarised): 63 s on 16 vCPUs (AMD EPYC).", "r²SCAN+U+rVV10 single point with independent-particle optics (50 atoms, 96 k-points, 220 bands, k·p interpolation between the k-points, spin-polarised): 2.1 min on 16 vCPUs (AMD EPYC).", "r²SCAN+U+rVV10 single point with independent-particle optics (50 atoms, 96 k-points, 1 k-point for the optics, 78 empty bands, spin-polarised): 1.9 min on 16 vCPUs (AMD EPYC).", "Together these used 81 vCPU-minutes."]}}